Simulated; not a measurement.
{"formula": "MnRh2S4", "space_group": "Fd-3m", "property": "effective masses", "method": {"name": "r²SCAN without spin–orbit coupling or phonons, as the bare bands' conductivity masses, averaged over each edge's carriers at 300 K", "program": "The DFT code and BoltzTraP2 26.3.1", "known_error": "We have no test on magnets, whose masses depend strongly on the functional."}, "notes": ["The distance to the next band is the least at one k-point, among the states within 0.1 eV of the edge.", "The moments are held in their order, which a real crystal may have lost at 300 K. Another order, even of nearly the same energy, can halve or double a heavy mass.", "The remaining notes are on the crystal's structure and ground state.", "r²SCAN can choose the wrong magnetic order, or give one to a crystal that really has none."], "caution": "Some of these results are doubtful; see the notes after them.", "structure": {"origin_choice": 2, "cell": {"a": 10.012}, "sites": [["Mn", "8a", 0.125, 0.125, 0.125], ["Rh", "16d", 0.5, 0.5, 0.5], ["S", "32e", 0.2631, 0.2631, 0.2631]], "relaxed_in": "r²SCAN", "starting_structure": "a calculated one from the Alexandria database"}, "values": {"electron_mass_mₑ": 0.53, "electron_density_of_states_mass_mₑ": 1.0, "effective_density_of_conduction_states_at_300_K_per_cm3": 2.6e+19, "conduction_bottom_at": "X", "distance_to_the_next_conduction_band_of_its_spin_eV": 0.1, "hole_mass_mₑ": 1.7, "hole_density_of_states_mass_mₑ": 6.0, "effective_density_of_valence_states_at_300_K_per_cm3": 3.7e+20, "valence_top_at": "W", "distance_to_the_next_valence_band_of_its_spin_eV": 0.0}, "ground_state": {"method": "r²SCAN", "program": "dft", "energy_above_hull_meV_per_atom": 0, "magnetic_order": "antiferromagnetic"}, "notes_on_the_results": {"notes": ["The gap of these bands, 0.91 eV, is well under HSE06's, 1.85, but HSE06 can overstate the gaps of such compounds, so either may be the nearer.", "The remaining notes are on the crystal's structure and ground state.", "Without a U, the gap in r²SCAN of a compound with moments on an open d shell can be several times too narrow."]}, "run_times": {"this_property": ["r²SCAN single point with band energies, 6 runs (14 atoms, 6×6×6 k-mesh, spin-polarised): from 16 s (bands at 16 k-points) to 49 s (bands at 320 k-points) on 16 vCPUs (AMD EPYC), summing to 3.2 min.", "BoltzTraP2, band interpolation and Boltzmann transport (14 atoms, 14 bands, 299 irreducible k-points): 12 s on 4 vCPUs (Intel Xeon).", "Together these used 53 vCPU-minutes."]}}